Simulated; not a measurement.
{"formula": "SrNdCuSe3", "space_group": "Cmcm", "property": "refractive index and optical absorption", "method": {"name": "r²SCAN+rVV10 by independent particles, moved to HSE06's gap, without excitons, local fields, phonons or spin–orbit coupling", "program": "our DFT code", "known_error": "We have no test with 4f electrons held in the core, and in our tests on 54 other crystals with direct gaps over 1.2 eV, it missed the refractive index measured below the gap by 3% on average."}, "notes": ["The 4f electrons of Nd are held in the core, so every transition from or to them is missing, and the real crystal can absorb light below these onsets.", "The onsets share the error of HSE06's gap. In our tests on 80 compounds of Cu or Ag, HSE06 missed the measured gap by 0.35 eV on average, and was usually too narrow.", "Coordinates of k are in the reciprocal axes of the conventional cell.", "The remaining notes are on the crystal's structure and ground state.", "Nd is calculated as trivalent, with its 4f electrons held in the core, so their moment and levels are left out. Its PAW file is pslibrary's, regenerated with an added f projector that was set by agreement with VASP.", "r²SCAN+rVV10 puts Cu's and Ag's filled d levels too high, so such a compound's gap is typically 0.6 to 1.1 eV too narrow, and can close."], "caution": "Some of these results are doubtful; see the notes after them.", "structure": {"cell": {"a": 4.133, "b": 13.486, "c": 10.889}, "sites": [["Sr", "4c", 0, 0.2498, 0.25], ["Nd", "4a", 0, 0, 0], ["Cu", "4c", 0, 0.5289, 0.25], ["Se", "4c", 0, 0.9212, 0.25], ["Se", "8f", 0, 0.3573, 0.5743]], "relaxed_in": "r²SCAN+rVV10", "starting_structure": "a calculated one from the Open Quantum Materials Database"}, "values": {"refractive_index_at_long_wavelengths": 2.6, "electronic_permittivity": 6.76, "refractive_index_at_589_nm": 2.85, "refractive_index_at_589_nm_by_polarisation": {"along a": 2.89, "along b": 2.8, "along c": 2.87}, "birefringence_at_long_wavelengths": 0.084, "birefringence_at_589_nm": 0.093, "abbe_number": null, "onset_of_direct_absorption_at_1_per_μm_eV": 2.36, "onset_above_band_gap_eV": 0.61, "onset_of_direct_absorption_at_10_per_μm_eV": 3.34, "direct_absorption_at_589_nm_per_μm": 0.13, "efficiency_of_an_ideal_solar_cell_0.5_μm_thick_by_direct_absorption_percent": 11.9}, "ground_state": {"method": "r²SCAN+rVV10", "program": "our DFT code", "energy_above_hull_meV_per_atom": 0, "magnetic_order_without_4f_moments": "none"}, "notes_on_the_results": {"notes": ["Every transition is moved up by 0.57 eV, which makes the least direct gap 2.04 eV, as in HSE06. The band gap in HSE06 is 1.75 eV, and without phonons nothing is absorbed between the two.", "The transition across r²SCAN+rVV10's least direct gap, at the zone-boundary point k = (0, 1, 0), is weak: its Kane energy 2|p|²/m is 0.02 eV, as a mean over polarisations (0.01 along a, 0.00 along b and 0.07 along c). That is summed over the 2 transitions within about 0.03 eV of the lowest. The first transition at that point whose mean Kane energy is 1 eV or more lies 1.36 eV higher.", "Direct absorption that is under 1 per μm, but can still matter in a thick piece, begins at the least direct gap of 2.04 eV.", "Some polarisation reaches 1 per μm at 2.24 eV, and at 2.60 eV all of them do, a spread of 0.36 eV. By axis, it is first reached at 2.24 eV along a, 2.33 eV along b and 2.60 eV along c.", "Up to 9 eV, the mean ε₂, smoothed by 0.1 eV, has peaks of 12 at 3.9 eV, 8.7 at 6.3 eV and 8.9 at 7.3 eV.", "Light of 589 nm lies above the direct gap, so the index there is the real part of a complex one, which we haven't tested and which can change fast with the wavelength. The mean index rises by 0.2405 from 656 to 486 nm, for an Abbe number of 7.7, which doesn't count, since the crystal absorbs at or near those wavelengths.", "Sunlight (AM1.5G) offers 21.1 mA/cm² above the band gap of 1.75 eV, of which a film 500 nm thick on a mirror, with no reflection at its front, absorbs 9.1 by direct transitions. With only the radiative loss of a perfect absorber with that gap, a film's efficiency would be 11.9%."]}, "run_times": {"this_property": ["Our DFT code, HSE06 single point with band energies (12 atoms, 81 k-points, bands at 5 k-points): 2.7 min on 16 vCPUs (AMD EPYC).", "Our DFT code, r²SCAN+rVV10 single point with independent-particle optics (12 atoms, 81 k-points, 164 bands, k·p interpolation between the k-points): 2.5 min on 4 vCPUs (Intel Xeon).", "Our DFT code, r²SCAN+rVV10 single point with independent-particle optics (12 atoms, 81 k-points, 1 k-point for the optics, 39 empty bands): 59 s on 4 vCPUs (Intel Xeon).", "Together these used 57 vCPU-minutes."]}}